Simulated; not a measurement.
{"formula": "TeSe2", "space_group": "C2/m", "property": "relaxed structure and formation energy", "method": {"name": "r²SCAN+rVV10", "program": "dft", "known_error": "On layered crystals in our tests, it missed measured formation enthalpies by 0.08 eV per atom and volumes by 1.9% on average. Its competing phases and elements may have used any of our builds. Put on one zero, their energies agreed within 0.13 meV per atom in nine of ten, but about one magnetic run in fifty ended in another state."}, "notes": ["The values with spin–orbit coupling rest on a further run, with no atom moved. All the others leave it out.", "The hull is built from a list of measured and predicted phases of these elements, in the same method. Most of those were relaxed by a learned potential and then loosely by DFT, which in a few left the potential's cell as it was.", "The formation energy is relative to trigonal Te and trigonal Se.", "Without spin–orbit coupling, a narrow gap in r²SCAN+rVV10 of a compound of Sb, Te, Hg or Tl can be too wide as well as too narrow."], "structure": {"cell": {"a": 10.18, "b": 3.925, "c": 5.105, "beta": 109.18}, "sites": [["Te", "2a", 0, 0, 0], ["Se", "4i", 0.4044, 0, 0.5841]], "relaxed_in": "r²SCAN+rVV10", "before_relaxation": {"source": "a calculated one from the Alexandria database", "space_group": "C2/m", "cell": {"a": 10.847, "b": 3.966, "c": 5.229, "beta": 107.75}, "sites": [["Te", "2a", 0, 0, 0], ["Se", "4i", 0.4126, 0, 0.5963]]}}, "values": {"formation_energy_eV_per_atom": 0.044, "energy_above_hull_meV_per_atom": 58, "cohesive_energy_eV_per_atom": 2.59, "band_gap_eV": 0.82, "gap_is_direct": false, "least_direct_gap_eV": 1.17, "density_g_per_cm3": 4.92, "volume_Å3_per_atom": 32.12, "magnetic_order": "none", "formation_energy_with_spin_orbit_eV_per_atom": 0.044, "band_gap_with_spin_orbit_eV": 0.81, "least_direct_gap_with_spin_orbit_eV": 1.16, "dimensions_of_bonding": 2, "is_polar": false, "nearest_neighbours_Å": {"Se–Se": 2.37, "Te–Se": 2.82}, "neighbours": {"Te": "4 Se at 2.82 Å [TeSe₄ square]", "Se": "1 Se at 2.37 Å and 2 Te at 2.82 Å"}, "lowest_mixture_of_other_formulas": [{"formula": "TeSe", "space_group": "P1", "share_of_atoms": 0.667, "formation_energy_eV_per_atom": -0.015, "structure_is_from": "the Materials Project"}, {"formula": "Se", "share_of_atoms": 0.333}], "energy_above_that_mixture_meV_per_atom": 54}, "notes_on_the_results": {"notes": ["DFT reaches this structure both by itself and after a learned potential has taken the relaxation's first steps. No distortion of lower symmetry was looked for, except any that an order of spins or orbitals brings, so the crystal may be unstable against one.", "Through its 4 Se, Te shares edges with 2 Te.", "The strongest bonds, judged by their lengths, form layers, and the shortest contact between those is Se–Se at 3.56 Å.", "The crystal lies 58 meV per atom above another structure of this formula, one from the Materials Project in space group C2, whose strongest bonds, judged by their lengths, form chains. That structure has a formation energy of −0.014 eV per atom and 28.5 Å³ per atom, and is listed with 3 atoms in its primitive cell. On its own mesh of k-points, that structure's gap is 1.0 eV in r²SCAN+rVV10.", "No moments survive from a start with parallel spins.", "The band gap is indirect, from a point near k = (0.85, 0.17, −0.27) to a point near k = (0.64, 0, 0.31). The least direct gap lies at a point near k = (0.98, 0.25, −0.48). Here k is in the reciprocal axes of the conventional cell."]}, "run_times": {"relaxation_and_ground_state": ["The learned potential PET-MAD, first guess at the structure, which DFT may not use (3 atoms): 14 s on 4 vCPUs (Intel Xeon).", "r²SCAN+rVV10 single point, 2 runs (3 atoms, 100 k-points, spin-polarised): 11 s each on 4 vCPUs (AMD EPYC).", "r²SCAN+rVV10 relaxation, 5 runs (3 atoms): from 9 s (60 k-points, 7 steps) to 17 s (96 k-points, 8 steps) on 4 vCPUs (AMD EPYC), summing to 68 s.", "r²SCAN+rVV10 relaxation (3 atoms, 420 k-points, 7 steps): 10 s on 16 vCPUs (AMD EPYC).", "r²SCAN+rVV10 single point with band energies, 4 runs (3 atoms, 240 k-points): from 5 s (bands at 15 k-points) to 11 s (bands at 374 k-points) on 4 vCPUs (AMD EPYC), summing to 28 s.", "r²SCAN+rVV10 single point (3 atoms, 135 k-points): 4 s on 4 vCPUs (AMD EPYC).", "r²SCAN+rVV10+SOC single point with band energies (3 atoms, 135 k-points, bands at 14 k-points): 9 s on 4 vCPUs (AMD EPYC).", "Together these used 12 vCPU-minutes."]}}